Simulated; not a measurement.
{"formula": "SrNbSi2O7", "space_group": "C2", "property": "band gap", "method": {"name": "HSE06, without phonons or spin–orbit coupling", "program": "dft", "known_error": "In our one test on a magnet of a 4d or 5d metal HSE06's gap was about 2 eV wider than the measured one, and in 44 magnetic insulators of 3d metals it missed by 0.7 eV on average."}, "notes": ["The least direct gap is taken within one spin.", "HSE06's band edges were sought on its k-mesh, at points where the ground state's bands lie at or near their edges, and where its own levels pointed to a narrower gap. So a place that symmetry doesn't fix is usually taken from those bands, and is only rough.", "An atomic sphere holds only a third to three quarters of a 4d or 5d ion's spin.", "Coordinates of k are in the reciprocal axes of the conventional cell.", "The remaining notes are on the crystal's structure and ground state.", "r²SCAN can choose the wrong magnetic order, or give one to a crystal that really has none."], "caution": "The crystal's structure or ground state is in some doubt; see the notes after the results.", "structure": {"cell": {"a": 6.96, "b": 8.612, "c": 4.672, "beta": 98.6}, "sites": [["Sr", "2a", 0, 0, 0], ["Nb", "2a", 0, 0.6016, 0], ["Si", "4c", 0.2109, 0.2758, 0.4279], ["O", "2b", 0, 0.2056, 0.5], ["O", "4c", 0.1387, 0.7821, 0.2772], ["O", "4c", 0.1763, 0.4358, 0.2456], ["O", "4c", 0.2134, 0.6403, 0.7779]], "relaxed_in": "r²SCAN", "starting_structure": "a calculated one from the Alexandria database"}, "values": {"band_gap_eV": 2.25, "gap_type": "indirect", "valence_top_at": "zone-boundary point k = (0, 1, 0.5)", "conduction_bottom_at": "zone-boundary point k = (0, 1, 0)", "least_direct_gap_eV": 2.39, "least_direct_gap_at": "near k = (0.2, 0, 0.3)", "sizes_of_the_largest_moments_within_atomic_spheres_μB": {"Nb": 0.47}}, "ground_state": {"method": "r²SCAN", "program": "dft", "energy_above_hull_meV_per_atom": 65, "band_gap_eV": 0.89, "magnetic_order": "ferromagnetic", "kind_of_order_is_decided_in_this_method": false}, "notes_on_the_results": {"notes": ["Both edges belong to the majority spin.", "The remaining notes are on the crystal's structure and ground state.", "The magnetic order is undecided, since the lowest states are too close to rank with confidence.", "The gap depends on the order: in r²SCAN and on the same k-points, another state, with opposed spins and no net moment, has a gap that is 0.08 eV wider."]}, "run_times": {"this_property": ["HSE06 single point with band energies (11 atoms, 54 k-points, bands at 6 k-points, spin-polarised): 27 s on 16 vCPUs (AMD EPYC)."]}}